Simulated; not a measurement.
{"fragment": "Cu(C2H5)", "formula": "CuC2H5", "face": "θ-CuAl₂(101)", "about": "Part of a network of reactions for the thermal atomic layer deposition of CuAl2 on itself. The slab was cut from the crystal at rev-vdW-DF2's lattice (a = 6.044, c = 4.870 Å), and is 6.3 Å thick, with its lowest 42% of atoms held and Al and Cu outermost. In rev-vdW-DF2 its surface energy is 20% above that of the lowest face that was tried, (001), at chemical potentials midway between those of the film's equilibria with its two neighbouring solids. In rev-vdW-DF2's tests of this slab with Cl, CO and an adatom, a finer k-mesh than the energies' moved an energy of adsorption by up to 0.03 eV (2.5%), a wider cell (where the site was the same) by 0.01 eV (1.1%), and more held layers by 0.11 eV (10.4%), where the percentages are of those energies' mean size. By rev-vdW-DF2's static energies this ending would take up more Al even at the film's Al-poor limit, so a lone fragment here binds to a face that would probably be partly covered. The film is taken to be this form of the crystal, though it may grow in another, or be amorphous.", "method": "Plane-wave PAW DFT. rev-vdW-DF2 made the structures and vibrations, from starts that learned potentials proposed, and r²SCAN+rVV10, optB88-vdW and RPBE are single points on those structures. optB88-vdW is close kin to rev-vdW-DF2, so their agreement shows little, and RPBE has no dispersion, so it binds large fragments too weakly. A star marks what is adsorbed. Each fragment is alone in its cell on a clean face, where a film that grows is crowded and rough. Energies are electronic, with no zero-point energy unless they say so. The slab is Al48Cu24, with its lowest 30 atoms held, in a cell of 1.41 nm² by 22.5 Å, with a dipole correction. Its k-mesh is 2×2 shifted for structures and 3×3 shifted for energies, which are extrapolated from a Gaussian smearing of 0.2 eV. Each energy had a search for lower electronic states. rev-vdW-DF2's also tested for a magnet, and the other methods have spin only where it found one. Free molecules and solids were relaxed in rev-vdW-DF2 too, in cells and meshes of their own, and each method has one cutoff for them and the slab. Atoms count as bonded within 1.22 times the sum of their covalent radii plus 0.1 Å, and hollows of different stacking aren't told apart. Wavenumbers are with the slab held still, so by the reduced mass the stretch of a bond to one of its atoms is too low, by up to about half where that atom is much the lighter.", "search": "The learned potential PET-MAD relaxed 112 starts, which were made by docking it at random sites. It then tried 64 changes to the lowest. Another learned potential relaxed 144 more starts. DFT relaxed 6 of the proposed structures.", "known_errors": ["Against 9 binding energies of H, O and small molecules on Ru, Rh and Ir, derived from measurements, the mean absolute error was 0.33 eV (29% of the mean size) in rev-vdW-DF2, 0.49 (43%) in r²SCAN+rVV10, 0.33 (29%) in optB88-vdW and 0.29 (25%) in RPBE. In rev-vdW-DF2, all of them were too strong. RPBE's error is mostly that of NH₃ and two alkanes, which it binds too weakly or not at all. In rev-vdW-DF2, 7 differences between them of over 0.2 eV (0.61 on average) were 25% off, and 100% had the right sign. So rev-vdW-DF2 missed our pass mark (0.2 eV and 25%, with differences under 50% off and 85% right in sign). Trends between faces are barely tested. No measured case had a halogen, a precursor or a large ligand, or was on Mo or a compound.", "In all 26 whole reactions that were checked against tabulated enthalpies (of metal halides, carbonyls and RuO₄), all four methods put the way from the gaseous precursor to the film too far uphill, by a mean 1.6 to 1.9 eV a molecule (47% to 57% of the mean size). Their spread doesn't show this error, and how it's shared among the steps is unknown.", "A random 75 early fragments were searched again, about three times as hard and from another seed. In rev-vdW-DF2 that found a state over 0.1 eV lower (3% of a mean formation energy) in 6 of them, by at most 0.8 eV. The larger ones among them had had about 50 to 65 starts on PET-MAD, where later ones have 112."], "first_starts_that_became_something_else_on_PET-MAD": {"Cu* + C2H5*": 26}, "formation_energy_eV": {"reaction": "Cu(solid) + 2 CH4(g) → Cu(C2H5)* + 1.5 H2(g)", "rev-vdW-DF2": 1.21, "r²SCAN+rVV10": 1.16, "optB88-vdW": 1.21, "RPBE": 1.72, "range": "0.56 eV, 42% of their mean size (0.05 eV without RPBE)", "signs": "agree"}, "in_rev-vdW-DF2": {"bonded": "Cu to 5 Al and 1 Cu; C to 1 Al", "bonds_to_the_slab_Å": {"Cu1–Al(s)": [2.4, 2.51, 2.56, 2.64, 2.71], "Cu1–Cu(s)": [2.53], "C2–Al(s)": [2.07]}, "own_bonds_Å": {"Cu1–C2": 2.34, "C2–H3": 1.11, "C2–H4": 1.13, "C2–C5": 1.53, "C5–H6": 1.1, "C5–H7": 1.1, "C5–H8": 1.1}, "bader_charge_e": -1.4, "bader_charges_e": {"Cu1": -0.77, "C2": -0.65, "H3": 0.01, "H4": -0.02, "C5": 0.03, "H6": -0.01, "H7": -0.01, "H8": -0.0}, "work_function_eV": {"clean": 4.6, "with_it": 4.35}, "d_band_centre_of_the_bonded_atoms_when_clean_eV": -3.3, "largest_move_of_a_slab_atom_Å": 0.19, "poses_and_their_eV_above_it_on_the_structures_mesh": [["Cu to 5 Al and 1 Cu; C to 1 Al", 0.0], ["Cu to 5 Al and 1 Cu; C to 1 Al", 0.03]], "structure_Å": "Cu1 0.00 0.00 0.31; C2 -1.20 -1.27 1.88; H3 -1.03 -2.33 2.12; H4 -0.16 -0.86 2.05; C5 -2.16 -0.59 2.86; H6 -2.34 0.46 2.59; H7 -3.14 -1.09 2.86; H8 -1.77 -0.62 3.89; Al(s) 0.41 0.41 -2.01; Al(s) -1.67 1.83 -0.61; Al(s) 1.45 -2.04 -0.72; Cu(s) 2.45 0.27 -0.26; Al(s) 1.04 2.32 0.05; Al(s) -2.04 -1.43 -0.01"}, "run_times": ["a search for a fragment's poses with the learned potential PET-MAD (80 atoms): 772 s on 16 vCPUs (AMD EPYC).", "relaxations with a learned potential, and not DFT (80 atoms): 30 s on one shared H100.", "rev-vdW-DF2 relaxation of a slab, 7 runs (72 to 80 atoms): 53 to 1,019 s each on 16 vCPUs (AMD EPYC, Intel Xeon).", "rev-vdW-DF2 single point on a slab, with a search for lower electronic states, 3 runs (72 to 80 atoms): 18 to 285 s each on 16 vCPUs (AMD EPYC, Intel Xeon).", "r²SCAN+rVV10 single point on a slab, with a search for lower electronic states, 2 runs (72 to 80 atoms): 149 to 152 s each on 16 vCPUs (Intel Xeon).", "optB88-vdW single point on a slab, with a search for lower electronic states, 2 runs (72 to 80 atoms): 28 to 35 s each on 16 vCPUs (AMD EPYC).", "RPBE single point on a slab, with a search for lower electronic states, 2 runs (72 to 80 atoms): 21 to 101 s each on 16 vCPUs (AMD EPYC, Intel Xeon).", "rev-vdW-DF2 force constants of an adsorbate by finite differences in the DFT code, 2 runs (80 atoms): 251 to 817 s each on 16 vCPUs (AMD EPYC, Intel Xeon)."]}